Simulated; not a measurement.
{"formula": "Y2ScRh3", "space_group": "Cmmm", "property": "relaxed structure and formation energy", "method": {"name": "r²SCAN", "program": "dft", "known_error": "On alloys and other crystals with few anions or none in our tests, it missed measured formation enthalpies by 0.05 eV per atom and volumes by 1.5% on average. Its competing phases and elements may have used any of our builds. Put on one zero, their energies agreed within 0.13 meV per atom in nine of ten, but about one magnetic run in fifty ended in another state."}, "notes": ["A learned potential took the relaxation's first steps, and DFT finished it. No distortion of lower symmetry was looked for, except any that an order of spins or orbitals brings, so the crystal may be unstable against one.", "The hull is built from a list of measured and predicted phases of these elements, in the same method. Most of those were relaxed by a learned potential and then loosely by DFT, which in a few left the potential's cell as it was.", "In our tests the cohesive energies of 22 transition metals missed by 0.4 eV per atom on average, and a compound carries its elements' errors in proportion.", "The states at the Fermi level are averaged over about 0.1 eV.", "A label such as Rh1 counts that element's sites, in the structure's order.", "The formation energy is relative to hcp Y (ferromagnetic in r²SCAN, unlike the real metal; the moments lower that metal by about 40 meV per Y atom), hcp Sc (ferromagnetic in r²SCAN, unlike the real metal; the moments lower that metal by about 40 meV per Sc atom) and fcc Rh.", "Our list of phases has no other structure of this formula, so none was compared."], "values": {"formation_energy_eV_per_atom": -0.911, "energy_above_hull_meV_per_atom": 30, "cohesive_energy_eV_per_atom": 5.68, "band_gap_eV": 0.0, "states_at_fermi_level_per_eV_per_atom": 0.38, "unenhanced_sommerfeld_coefficient_mJ_per_K2_per_mol_of_atoms": 0.91, "density_g_per_cm3": 7.82, "volume_Å3_per_atom": 18.81, "magnetic_order": "none", "dimensions_of_bonding": 3, "is_polar": false, "nearest_neighbours_Å": {"Sc–Rh": 2.81, "Y–Rh": 2.88}, "neighbours": {"Y": "8 Rh (2 at 2.88, 4 at 2.91 and 2 at 3.01 Å), 2 Sc at 3.33 Å and 4 Y (2 at 3.35 and 2 at 3.39 Å)", "Sc": "8 Rh (4 at 2.81 and 4 at 2.90 Å), 4 Y at 3.33 Å and 2 Sc at 3.35 Å", "Rh1": "4 Y at 2.88 Å, 4 Sc at 2.90 Å and 6 Rh (4 at 3.27 and 2 at 3.35 Å)", "Rh2": "2 Sc at 2.81 Å, 6 Y (4 at 2.91 and 2 at 3.01 Å) and 4 Rh (2 at 3.27 and 2 at 3.35 Å)"}, "lowest_mixture_of_other_formulas": [{"formula": "YRh", "space_group": "Pm-3m", "share_of_atoms": 0.667, "formation_energy_eV_per_atom": -0.874, "structure_is_from": "the Materials Project"}, {"formula": "ScRh", "space_group": "Pm-3m", "share_of_atoms": 0.333, "formation_energy_eV_per_atom": -1.075, "structure_is_from": "the Materials Project"}], "energy_above_that_mixture_meV_per_atom": 30}, "structure": {"cell": {"a": 4.745, "b": 14.201, "c": 3.35}, "sites": [["Y", "4i", 0, 0.3354, 0], ["Sc", "2a", 0, 0, 0], ["Rh", "2c", 0.5, 0, 0.5], ["Rh", "4j", 0, 0.1589, 0.5]], "relaxed_in": "r²SCAN", "before_relaxation": {"source": "a calculated one from the Alexandria database", "space_group": "Cmmm", "cell": {"a": 4.764, "b": 14.27, "c": 3.385}, "sites": [["Y", "4i", 0, 0.3353, 0], ["Sc", "2a", 0, 0, 0], ["Rh", "2c", 0.5, 0, 0.5], ["Rh", "4j", 0, 0.159, 0.5]]}}, "notes_on_the_results": {"notes": ["No lower state came from starting with parallel spins."]}, "run_times": {"relaxation_and_ground_state": ["The learned potential PET-MAD, first guess at the structure, which DFT may not use (6 atoms): 12 s on 4 vCPUs (AMD EPYC).", "r²SCAN single point, 5 runs (6 atoms): from 5 s (288 k-points, light settings) to 10 s (768 k-points) on 4 vCPUs, summing to 42 s.", "r²SCAN relaxation (6 atoms, 336 k-points, 6 steps): 19 s on 4 vCPUs (Intel Xeon).", "r²SCAN relaxation (6 atoms, 768 k-points, 6 steps): 13 s on 16 vCPUs (AMD EPYC).", "r²SCAN single point with band energies (6 atoms, 384 k-points, bands at 334 k-points): 7 s on 16 vCPUs (AMD EPYC).", "Together these used 10 vCPU-minutes."]}}